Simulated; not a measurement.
{"formula": "LaMg5Sn2", "space_group": "Immm", "property": "Mössbauer parameters", "of": {"nucleus": "119Sn"}, "method": {"name": "r²SCAN", "program": "dft", "known_error": "In our tests its isomer shifts missed 27 measured ones by 0.12 mm/s on average, and its splittings were typically a quarter off, and too large for tin(II)."}, "notes": ["The parameters are for atoms at rest. Velocities are for the γ ray of 23.87 keV. The splitting has the sign of eQVzz, for the excited level's tabulated quadrupole moment Q of −132 mb (Stone, IAEA, INDC(NDS)-0833, 2021).", "The isomer shift is against CaSnO₃ or SnO₂, from the density at the nucleus by a straight line that is fitted to the measured shifts of 27 sites. How well it ranks similar crystals hasn't been tested.", "Spin–orbit coupling is left out, which can move the gradients at and beside Sn. In our tests it moved some heavy elements' by next to nothing, and Bi's in Bi₂Se₃ by over half."], "structure": {"cell": {"a": 4.448, "b": 8.645, "c": 10.713}, "sites": [["La", "2a", 0, 0, 0], ["Mg", "2d", 0.5, 0, 0.5], ["Mg", "8l", 0, 0.1819, 0.3546], ["Sn", "4j", 0.5, 0, 0.2313]], "relaxed_in": "r²SCAN", "starting_structure": "a calculated one from the Alexandria database"}, "values": {"sites": {"Sn": {"isomer_shift_mm_per_s": 1.93, "quadrupole_splitting_mm_per_s": -0.55, "Vzz_1e21_V_per_m2": 6.38, "asymmetry": 0.46, "Vzz_axis": "along b"}}}, "ground_state": {"method": "r²SCAN", "program": "dft", "energy_above_hull_meV_per_atom": 77, "magnetic_order": "none"}, "notes_on_the_results": {"notes": ["By Löwdin's projections, Sn's valence shell holds 1.65 s and 4.14 p electrons, of which the p orbital along the axis of Vzz holds 1.40 electrons, and the two across it 1.37 each on average. These counts move charge from anions to cations, so they compare only between sites with like neighbours, and to about 0.03 electron. In our tests an imbalance of under 0.2 electron followed the gradient poorly. In a few test crystals an s electron was worth about +3.6 mm/s of shift, and a p electron −0.4."]}, "run_times": {"this_property": ["r²SCAN single point with electric field gradients, 2 runs (8 atoms): 13 s (1,080 k-points) and 18 s (2,160 k-points) on 16 vCPUs (AMD EPYC).", "r²SCAN single point (8 atoms, 540 k-points): 25 s on 4 vCPUs (AMD EPYC).", "Together these used 9.9 vCPU-minutes."]}}